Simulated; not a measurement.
{"formula": "La2MnCrO6", "space_group": "P-1", "property": "effective masses", "method": {"name": "r²SCAN+U without spin–orbit coupling or phonons, as the bare bands' conductivity masses, averaged over each edge's carriers at 300 K", "program": "The DFT code and BoltzTraP2 26.3.1", "known_error": "We have no test on magnets, whose masses depend strongly on the functional and the U."}, "notes": ["A carrier's mass is the harmonic mean over directions.", "The distance to the next band is the least at one k-point, among the states within 0.1 eV of the edge.", "The moments are held in their order, which a real crystal may have lost at 300 K. Another order, even of nearly the same energy, can halve or double a heavy mass.", "Values are capped at 50 mₑ. A heavier mass is only rough, and the interpolation's noise can make it far too light.", "These masses can depend strongly on the U, and with the same U two codes differed by a quarter in one of our tests. Real carriers in such a crystal may hop as small polarons, which are left out.", "The remaining notes are on the crystal's structure and ground state.", "In our tests on oxides, the gap in r²SCAN with a U missed measured ones by 0.5 eV on average, and was about as often too wide as too narrow.", "r²SCAN+U can choose the wrong magnetic order, or give one to a crystal that really has none."], "caution": "Some of these results are doubtful; see the notes after them.", "structure": {"cell": {"a": 5.601, "b": 5.612, "c": 7.663, "alpha": 89.51, "beta": 89.57, "gamma": 86.42}, "sites": [["La", "2i", 0.0038, 0.5322, 0.2506], ["La", "2i", 0.4914, 0.0295, 0.2496], ["Mn", "1a", 0, 0, 0], ["Mn", "1h", 0.5, 0.5, 0.5], ["Cr", "1b", 0, 0, 0.5], ["Cr", "1e", 0.5, 0.5, 0], ["O", "2i", 0.0746, 0.013, 0.7537], ["O", "2i", 0.2085, 0.2673, 0.4604], ["O", "2i", 0.2306, 0.2941, 0.0388], ["O", "2i", 0.2792, 0.7878, 0.0393], ["O", "2i", 0.2836, 0.7759, 0.4593], ["O", "2i", 0.4269, 0.5158, 0.7461]], "relaxed_in": "r²SCAN+U (U = 1.7 eV on Mn and 1 eV on Cr)", "starting_structure": "a calculated one from the Materials Project"}, "values": {"electron_mass_mₑ": 0.96, "electron_masses_by_direction_mₑ": {"at 9° from [1−10]": 0.62, "at 9° from the normal to the ab plane": 0.66, "along [110]": "over 50"}, "electron_density_of_states_mass_mₑ": 2.1, "effective_density_of_conduction_states_at_300_K_per_cm3": 7.5e+19, "distance_to_the_next_conduction_band_of_its_spin_eV": 0.25, "hole_mass_mₑ": 1.6, "hole_masses_by_direction_mₑ": {"along [110]": 0.69, "at 11° from [1−10]": 4.6, "at 11° from c": 6.1}, "hole_density_of_states_mass_mₑ": 2.6, "effective_density_of_valence_states_at_300_K_per_cm3": 1e+20, "distance_to_the_next_valence_band_of_its_spin_eV": 0.02}, "ground_state": {"method": "r²SCAN+U", "program": "dft", "energy_above_hull_meV_per_atom": 20, "magnetic_order": "antiferromagnetic"}, "notes_on_the_results": {"notes": ["Electrons: 0.62 mₑ at 9° from [1−10], 0.66 at 9° from the normal to the ab plane and 970 along [110], with a harmonic mean of 0.96. Their density-of-states mass, with all bands and valleys, is 2.07 mₑ. At the edge's own wavevector, the next band of its spin lies 0.28 eV higher. Among the states within 0.1 eV of the edge, that vertical distance falls to about 0.25 eV.", "The gap of these bands, 1.07 eV, is well under HSE06's, 2.57, but HSE06 can overstate the gaps of such compounds, so either may be the nearer.", "The magnetic cell is twice as large as the crystal's primitive cell. That folds the bands, so the next band can be the same one, brought from another wavevector."]}, "run_times": {"this_property": ["r²SCAN+U single point with band energies, 5 runs (40 atoms, 90 k-points, spin-polarised): from 88 s (bands at 56 k-points) to 6.7 min (bands at 301 k-points) on 16 vCPUs (AMD EPYC), summing to 24 min.", "BoltzTraP2, band interpolation and Boltzmann transport (40 atoms, 10 bands, 581 irreducible k-points): 8 s on 4 vCPUs (Intel Xeon).", "Together these used 6.4 vCPU-hours."]}}